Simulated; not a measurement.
{"formula": "Sc2Te3", "space_group": "Fddd", "property": "Seebeck coefficient against doping and temperature", "of": {"carriers": "holes"}, "method": {"name": "Boltzmann equation at a constant relaxation time, on r²SCAN's bands with spin–orbit coupling and without rVV10", "program": "The DFT code and BoltzTraP2 26.3.1", "known_error": "In our tests on six undoped semimetals at 300 K, it had the wrong sign in four, and missed the measured coefficients by 9 to 177 μV/K. In later tests with the DFT code on ScAs and WSi₂, whose bands overlap by over 1 eV, it had the right signs, and missed their small coefficients by up to 7 μV/K. In our tests on 18 doped crystals with gaps under 1 eV in r²SCAN, it missed 76 measured coefficients by 24 μV/K in the median, and nine in ten by under 100. Our checks add no k-points between the lines that a note describes, so a value can occasionally be off by several times what they show, above all where many bands cross near an edge, as in a supercell. The valence and conduction bands come so close near the Fermi level that the interpolation may not follow them, which our checks wouldn't show. That can put the mean conductivities about 10% off, the first set's mean coefficients about 10% or 10 μV/K, whichever is more, and the other values perhaps further."}, "notes": ["Each mass is that of one parabolic band with as many holes and the same conductivity or Seebeck coefficient. Those are of the holes alone, and count the undoped crystal's own among them.", "The values without an axis are for grains of all orientations side by side.", "While one sign of carrier conducts, the coefficient depends on how the relaxation time changes with energy, and not on its length. The second set of values has scattering in proportion to the density of states, which in doped crystals missed measurements by more, nearly always falling short, and sometimes had the wrong sign. Among undoped semimetals it had the measured sign in CoSi, NbP, NbAs, TaAs and ScAs, but on r²SCAN's bands not in Fe₂VAl.", "Doping only moves the Fermi level in the static crystal's bands, which is crude at 10²¹ per cm³. Phonon drag and polarons are left out, and whether the crystal can be so doped or so heated isn't calculated.", "The remaining notes are on the crystal's structure and ground state.", "With spin–orbit coupling a gap in r²SCAN+rVV10 is usually too narrow, so it needn't be nearer the real one than the gap without."], "caution": "Some of these results are doubtful; see the notes after them.", "values": {"net_doping_per_cm3": [1e+18, 1e+19, 1e+20, 1e+21], "seebeck_coefficient_microvolt_per_K": {"300 K": [-12, 27, 53, null], "600 K": [-14, 4, 82, null], "900 K": [-13, -3, 67, null]}, "seebeck_coefficient_with_scattering_by_density_of_states_microvolt_per_K": {"300 K": [73, 71, 23, null], "600 K": [66, 66, 45, null], "900 K": [60, 60, 53, null]}, "seebeck_coefficient_by_axis_microvolt_per_K": {"a": {"300 K": [-20, 20, 53, null], "600 K": [-24, -6, 80, null], "900 K": [-24, -15, 61, null]}, "b": {"300 K": [-8, 30, 53, null], "600 K": [-11, 6, 82, null], "900 K": [-10, 0, 69, null]}, "c": {"300 K": [-8, 29, 53, null], "600 K": [-6, 11, 82, null], "900 K": [-4, 5, 70, null]}}, "conductivity_over_relaxation_time_1e18_per_ohm_m_s": {"300 K": [2.6, 2.7, 9.3, null], "600 K": [5.8, 5.8, 9.5, null], "900 K": [9.5, 9.5, 11, null]}, "conductivity_over_relaxation_time_by_axis_1e18_per_ohm_m_s": {"a": {"300 K": [2.6, 2.7, 9.1, null], "600 K": [5.8, 5.9, 9.3, null], "900 K": [9.7, 9.7, 11, null]}, "b": {"300 K": [2.5, 2.7, 9.2, null], "600 K": [5.6, 5.7, 9.4, null], "900 K": [9.3, 9.3, 11, null]}, "c": {"300 K": [2.7, 2.8, 9.5, null], "600 K": [5.8, 5.9, 9.7, null], "900 K": [9.4, 9.5, 12, null]}}, "undoped_seebeck_coefficient_microvolt_per_K": {"300 K": -17, "600 K": -16, "900 K": -14}, "undoped_seebeck_coefficient_with_scattering_by_density_of_states_microvolt_per_K": {"300 K": 73, "600 K": 66, "900 K": 60}, "undoped_seebeck_coefficient_by_axis_microvolt_per_K": {"a": {"300 K": -25, "600 K": -26, "900 K": -26}, "b": {"300 K": -13, "600 K": -13, "900 K": -11}, "c": {"300 K": -13, "600 K": -8, "900 K": -5}}, "undoped_conductivity_over_relaxation_time_1e18_per_ohm_m_s": {"300 K": 2.6, "600 K": 5.8, "900 K": 9.5}, "undoped_conductivity_over_relaxation_time_by_axis_1e18_per_ohm_m_s": {"a": {"300 K": 2.6, "600 K": 5.8, "900 K": 9.7}, "b": {"300 K": 2.5, "600 K": 5.6, "900 K": 9.3}, "c": {"300 K": 2.7, "600 K": 5.8, "900 K": 9.4}}, "undoped_carriers_of_each_sign_per_cm3": {"300 K": 1.4e+19, "600 K": 3.6e+19, "900 K": 6.6e+19}, "fermi_level_below_the_valence_band_top_eV": {"300 K": [0.05, 0.06, 0.19, null], "600 K": [0.07, 0.08, 0.18, null], "900 K": [0.09, 0.1, 0.18, null]}, "conductivity_mass_in_electron_masses": {"300 K": [0.25, 0.26, 0.3, null], "600 K": [0.29, 0.29, 0.32, null], "900 K": [0.33, 0.33, 0.35, null]}, "seebeck_mass_in_electron_masses": {"300 K": [0.37, 0.37, 0.39, null], "600 K": [0.38, 0.38, 0.4, null], "900 K": [0.41, 0.41, 0.42, null]}, "highest_power_factor_over_relaxation_time_1e10_W_per_m_K2_s": {"300 K": 2.8, "600 K": 7.6, "900 K": 13}, "doping_at_that_power_factor_per_cm3": {"300 K": 7e+19, "600 K": 2e+20, "900 K": 3e+20}, "seebeck_coefficient_at_that_power_factor_microvolt_per_K": {"300 K": 65, "600 K": 72, "900 K": 75}, "overlap_of_these_bands_eV": 0.03}, "structure": {"origin_choice": 2, "cell": {"a": 8.255, "b": 11.661, "c": 24.681}, "sites": [["Sc", "16g", 0.125, 0.125, 0.0428], ["Sc", "16g", 0.125, 0.125, 0.3746], ["Te", "16e", 0.378, 0.125, 0.125], ["Te", "32h", 0.1247, 0.3749, 0.5419]], "relaxed_in": "r²SCAN+rVV10", "starting_structure": "a measured one from the Crystallography Open Database"}, "ground_state": {"method": "r²SCAN+rVV10", "program": "dft", "energy_above_hull_meV_per_atom": 0, "magnetic_order": "none"}, "notes_on_the_results": {"notes": ["The undoped crystal's own electrons and holes change the coefficient by 10 μV/K or more up to 10¹⁹ per cm³ at 300 K, up to 10²⁰ at 600 K and up to 10²⁰ at 900 K, and the second set's often at heavier doping and lower temperature too. Those values, of which some even have their sign reversed, hang on the overlap, and on giving electrons and holes the same relaxation time. r²SCAN can close a real gap. HSE06 gives these bands a gap of 0.26 eV.", "The bands have an overlap of 0.03 eV, against a gap of 0.26 eV without spin–orbit coupling. A narrow gap or an overlap can change much with the method, and these results with it.", "The sums count the calculated bands' states within 1.2 eV of the band edges, with BoltzTraP2's limit on the Fermi function's argument (fd._FD_XMAX) set to 60. For the second set, our script finds the mean squared velocity at each energy in bins of 0.005 meV, on up to eight randomly shifted k-meshes.", "BoltzTraP2 interpolated the bands from 1,010 k-points that symmetry leaves distinct, and misses further points near the edges by about 2 meV. The crystal's lattice planes lie up to 12.3 Å apart, so each k-point near a band edge was put on a line of 16 across the zone, at right angles to those planes. As a check, the sums were repeated with lines of half as many, and with a Fourier series that is smoother from one line to the next, and on a coarser mesh of the interpolated bands, each time with other random shifts. That changes the given tables of Seebeck coefficients and conductivities by 2% or less, with a coefficient's size taken as at least 86 μV/K and at most 500.", "The undoped values hang on the overlap, and the coefficient above all on the assumption that electrons and holes have the same relaxation time. At 300, 600 and 900 K the two sets disagree even in its sign, so the bands alone don't settle it.", "A null Seebeck coefficient at one doping is where the Fermi level would lie over 0.5 eV beyond the overlap, which wasn't calculated.", "The highest power factor is sought among the dopings of 10¹⁷ to 10²¹ per cm³ that give the coefficient the carriers' own sign, and leave the Fermi level within 0.5 eV of the overlap. At 300, 600 and 900 K its coefficient is under 100 μV/K in size, so the carriers' own conduction of heat would leave a poor thermoelectric.", "The remaining notes are on the crystal's structure and ground state.", "In r²SCAN+rVV10, a gap as narrow as this crystal's is often half the real one, or less."]}, "run_times": {"this_property": ["r²SCAN single point (20 atoms, 25 k-points): 12 s on 4 vCPUs (AMD EPYC).", "r²SCAN single point (20 atoms, 96 k-points): 12 s on 16 vCPUs (AMD EPYC).", "r²SCAN single point with band energies, 2 runs (20 atoms, 48 k-points): 14 s (bands at 18 k-points) and 26 s (bands at 63 k-points) on 16 vCPUs (AMD EPYC).", "r²SCAN+SOC single point with band energies, 11 runs (20 atoms, 32 k-points): from 44 s (bands at 26 k-points) to 6.5 min (bands at 123 k-points) on 16 vCPUs, summing to 33 min.", "BoltzTraP2, band interpolation and Boltzmann transport, 4 runs (20 atoms, 12 bands): from 21 s (587 irreducible k-points) to 40 s (1,010 irreducible k-points) on 4 vCPUs, summing to 1.9 min.", "Together these used 9.2 vCPU-hours."]}}